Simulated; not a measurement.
{"formula": "Pd5CuAl6", "space_group": "Cmmm", "property": "electric field gradients and quadrupole couplings", "method": {"name": "r²SCAN", "program": "dft", "known_error": "In our tests on 74 crystals, 83 quadrupole couplings of various elements lay typically 10% from the measured ones, and within 25% four times in five, though small ones can be far off."}, "caution": "Some of these results are doubtful; see the notes after them.", "values": {"sites": null}, "structure": {"cell": {"a": 4.288, "b": 12.867, "c": 6.093}, "sites": [["Pd", "2a", 0, 0, 0], ["Pd", "4i", 0, 0.3329, 0], ["Pd", "4j", 0, 0.3335, 0.5], ["Cu", "2d", 0, 0, 0.5], ["Al", "4l", 0, 0.5, 0.2536], ["Al", "8n", 0, 0.1652, 0.2515]], "relaxed_in": "r²SCAN", "starting_structure": "a calculated one from the Alexandria database"}, "ground_state": {"method": "r²SCAN", "program": "dft", "energy_above_hull_meV_per_atom": 24, "magnetic_order": "none"}, "notes_on_the_results": {"notes": ["The gradients are for atoms at rest. Vzz is the tensor's principal value of largest size, in 10²¹ V/m², and η its asymmetry. C_Q is the size of eQVzz/h, for ⁶³Cu, which has spin 3/2 and Q = −220 mb (Stone, IAEA, INDC(NDS)-0833, 2021). A site's number counts its element's sites in the structure's order. None is given as a value, since a gradient at Cu didn't settle.", "The gradient at Cu didn't settle, since its Vzz of about +0.18 changes by 0.06 on a coarser mesh of k-points.", "Vzz at other sites: Pd1 +0.40, Pd2 −0.08, Pd3 +0.06, Al1 −0.55, Al2 +0.50. Vzz at Pd is unsure, since it changes much with the k-points.", "At another element's site that isn't called unsure, a coarser mesh of k-points may change the gradient by up to a quarter, or by 0.04 × 10²¹ V/m² where it is small.", "The remaining notes are on the crystal's structure and ground state.", "The crystal's relaxation began in space group P2/m with 12 atoms in the primitive cell, and ended within 0.03 Å of the higher symmetry of space group Cmmm."]}, "run_times": {"this_property": ["r²SCAN single point with electric field gradients, 2 runs (12 atoms): 11 s (540 k-points) and 16 s (1,050 k-points) on 16 vCPUs (AMD EPYC)."]}}